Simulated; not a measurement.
{"formula": "InSe", "space_group": "I4/mmm", "property": "phonon spectrum", "method": {"name": "harmonic phonons by finite displacements in r²SCAN", "program": "Our DFT code for the forces and phonopy 4.13 for the interpolation, with our own scripts for the force constants and sums", "known_error": "In our tests of r²SCAN, 11 of 136 crystals with a measured structure had an imaginary mode, and in 7 crystals whose lowest mode was at 20i to 73i cm⁻¹, VASP's lay within 9 cm⁻¹ of it."}, "notes": ["The force constants are from frozen waves at 4 distinct wavevectors, on a superlattice that is at least 8 Å across.", "The electrons are smeared by 0.15 eV, which weakens any anomaly that comes from the Fermi surface.", "The zone's boundary is listed only where a wave doubles the cell.", "In a metal an imaginary mode can depend on the functional: in our test on a compound without moments, one of about 70i cm⁻¹ in r²SCAN was a real 75 in PBEsol.", "The k-points can move a metal's low modes far: in our tests a denser mesh raised one by half in one metal, and made a large imaginary one real in another.", "The dispersion's lines are in the reciprocal axes of the conventional cell, and run from Γ up to the wave that doubles the primitive cell. A point with * is interpolated, which is least sure for the lowest branches, and can make a real mode imaginary. On a superlattice under 10 Å across, a low mode with * can be off by half or more, as one was in our test of HfVGe.", "A negative frequency is an imaginary one.", "Wavevectors q are in the reciprocal axes of the conventional cell."], "caution": "Some of these results are doubtful; see the notes after them.", "values": {"has_imaginary_modes": true, "most_imaginary_frequency_cm-1": -48, "most_imaginary_at": "q = (0, 0, 1)", "highest_frequency_cm-1": 227, "optical_frequencies_at_gamma_cm-1": [-36, -36, -12, -12, 131, 131, 137, 171, 216], "frequencies_at_zone_boundary_cm-1": {"q = (0, 0, 1)": [-48, -48, 18, 18, 60, 60, 95, 109, 127, 127, 184, 227], "q = (1/2, 1/2, 0)": [-28, 18, 43, 47, 62, 63, 88, 123, 145, 146, 178, 217], "q = (1/2, 0, 1/2)": [53, 60, 62, 92, 100, 109, 113, 116, 140, 148, 184, 219]}, "dispersion_cm-1": {"(ζ, 0, 0)": {"ζ = 0": [-36, -36, -12, -12, 0, 0, 0, 131, 131, 137, 171, 216], "ζ = 1/4*": [30, 31, 41, 66, 68, 75, 92, 129, 130, 136, 175, 217], "ζ = 1/2*": [53, 61, 63, 90, 102, 109, 113, 117, 135, 154, 181, 220], "ζ = 3/4*": [22, 48, 66, 70, 79, 83, 103, 111, 125, 141, 184, 224], "ζ = 1": [-48, -48, 18, 18, 60, 60, 95, 109, 127, 127, 184, 227]}, "(ζ, ζ, 0)": {"ζ = 0": [-36, -36, -12, -12, 0, 0, 0, 131, 131, 137, 171, 216], "ζ = 1/8*": [-16, 33, 34, 43, 44, 54, 64, 126, 134, 136, 173, 216], "ζ = 1/4*": [33, 53, 62, 64, 67, 81, 107, 114, 135, 141, 176, 217], "ζ = 3/8*": [29, 48, 54, 60, 63, 72, 96, 123, 140, 145, 177, 217], "ζ = 1/2": [-28, 18, 43, 47, 62, 63, 88, 123, 145, 146, 178, 217]}, "(0, 0, ζ)": {"ζ = 0": [-36, -36, -12, -12, 0, 0, 0, 131, 131, 137, 171, 216], "ζ = 1/4*": [-41, -41, 5, 5, 25, 25, 33, 130, 130, 130, 178, 216], "ζ = 1/2*": [-45, -45, 12, 12, 44, 44, 62, 120, 129, 129, 186, 219], "ζ = 3/4*": [-48, -48, 17, 17, 55, 55, 85, 113, 128, 128, 186, 224], "ζ = 1": [-48, -48, 18, 18, 60, 60, 95, 109, 127, 127, 184, 227]}}, "density_of_states": {"bin_width_cm-1": 20, "percent_of_modes": [1, 5, 18, 14, 12, 11, 13, 7, 2, 6, 6, 2], "percent_imaginary": 1.6}, "mean_frequency_cm-1": null, "zero_point_energy_meV_per_atom": null, "vibrational_entropy_J_per_K_mol_atoms": null, "isochoric_heat_capacity_J_per_K_mol_atoms": null}, "measured": ["Measured on InSe (gamma (layered), R3m): highest zone-centre phonon 227 cm⁻¹ (Raman).", "Measured on InSe (γ (3R), R3m): highest zone-centre phonon 225 cm⁻¹ (single crystal, A1 nonpolar mode, Raman scattering)."], "structure": {"cell": {"a": 4.173, "c": 11.504}, "sites": [["In", "4e", 0, 0, 0.1228], ["Se", "4e", 0, 0, 0.3528]], "relaxed_in": "r²SCAN", "starting_structure": "a calculated one from the Materials Cloud three-dimensional crystals database, as copied in the data set Massive Atomic Diversity"}, "ground_state": {"method": "r²SCAN", "program": "our DFT code", "energy_above_hull_meV_per_atom": 76, "magnetic_order": "none"}, "notes_on_the_results": {"notes": ["The imaginary modes weren't calculated again with more k-points, although too few can make one where the bands are steep.", "There are imaginary modes at 3 of the 4 wavevectors that were calculated. The lowest calculated mode is 48i cm⁻¹ at the zone-boundary point q = (0, 0, 1). It has 91% of its kinetic energy on In, and moves the atoms mostly perpendicular to c. In moves furthest. So the crystal, as calculated, would distort at 0 K, unless zero-point motion prevents it. Heat can make such a structure stable, which harmonic phonons can't show.", "The sums over the modes don't count as values, since they need every mode to be real. With every imaginary mode, which is 1.6% of all, taken as a real one of the same size, the sums over the zone give a mean frequency of 105 cm⁻¹, a zero-point energy of 19.5 meV per atom, and at 298 K an entropy of 46.2 and a heat capacity of 24.3 J/(K·mol of atoms). The lowest gap in the spectrum runs from 154 to 171 cm⁻¹.", "It's calculated as a metal, without LO–TO splitting, so if the real crystal has a gap, the top of each band of modes may be too low.", "The remaining notes are on the crystal's structure and ground state.", "The crystal lies 76 meV per atom above another structure of this formula, one from the Materials Project in space group P6_3/mmc.", "The ground state's bands, in r²SCAN, touch or overlap only slightly, and that functional can close a real gap."]}, "run_times": {"this_property": ["Our DFT code, r²SCAN single point (4 atoms, 1,600 k-points): 19 s on 4 vCPUs (AMD EPYC).", "Our DFT code, r²SCAN single point, 12 runs: from 20 s (4 atoms, 1,600 k-points) to 49 s (8 atoms, 800 k-points) on 16 vCPUs (AMD EPYC), summing to 6.6 min.", "phonopy, phonon spectrum and thermal properties from given force constants (4 atoms): 1 s on 4 vCPUs (Intel Xeon).", "phonopy, phonon density of states from given force constants (4 atoms): 1 s on 4 vCPUs (Intel Xeon).", "phonopy, phonon dispersion from given force constants (4 atoms): 1 s on 4 vCPUs (Intel Xeon).", "Together these used 1.8 vCPU-hours."]}}